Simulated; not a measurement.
{"formula": "BaO2", "space_group": "P2_1/c", "property": "refractive index and optical absorption", "method": {"name": "r²SCAN by independent particles, moved to HSE06's gap, without excitons, local fields, phonons or spin–orbit coupling", "program": "dft", "known_error": "In our tests on 54 crystals with direct gaps over 1.2 eV, it missed the refractive index measured below the gap by 3% on average, while Abbe numbers were about a quarter too high, and absorption near the edge was often only half the measured."}, "notes": ["Local fields, which are strong in a molecule or a molecular ion, would lower the index most along its bonds, and can halve the birefringence.", "The remaining notes are on the crystal's structure and ground state.", "A real form can lie above another if it is made at high pressure or temperature. DFT can also misrank two forms, as r²SCAN puts rutile above anatase, and hcp Co above bcc.", "The gap in r²SCAN is typically 20 to 30% too narrow, by our tests."], "structure": {"cell": {"a": 7.856, "b": 7.667, "c": 8.133, "beta": 120.23}, "sites": [["Ba", "4e", 0.0042, 0.1425, 0.1869], ["Ba", "4e", 0.4595, 0.5062, 0.2303], ["O", "4e", 0.2255, 0.692, 0.6939], ["O", "4e", 0.2379, 0.2086, 0.0363], ["O", "4e", 0.2779, 0.1114, 0.9017], ["O", "4e", 0.2784, 0.611, 0.8789]], "relaxed_in": "r²SCAN", "starting_structure": "a calculated one from the Materials Project"}, "values": {"refractive_index_at_long_wavelengths": 1.81, "electronic_permittivity": 3.27, "refractive_index_at_589_nm": 1.84, "refractive_index_at_589_nm_by_polarisation": {"nearly perpendicular to the bc plane": 1.79, "along b": 1.8, "at 3° from c": 1.92}, "birefringence_at_long_wavelengths": 0.121, "birefringence_at_589_nm": 0.127, "abbe_number": 38, "onset_of_direct_absorption_at_1_per_μm_eV": 4.57, "onset_above_band_gap_eV": 0.16, "onset_of_direct_absorption_at_10_per_μm_eV": 5.14, "direct_absorption_at_589_nm_per_μm": 0, "efficiency_of_an_ideal_solar_cell_0.5_μm_thick_by_direct_absorption_percent": 0.0}, "measured": ["Measured on BaO2 (I4/mmm): refractive index 1.775 (at 589 nm, middle principal value).", "Measured on BaO2 (I4/mmm): refractive index 1.85 (at 589 nm, greatest principal value)."], "ground_state": {"method": "r²SCAN", "program": "dft", "energy_above_hull_meV_per_atom": 73, "magnetic_order": "none"}, "notes_on_the_results": {"notes": ["Every transition is moved up by 1.23 eV, which makes the least direct gap 4.44 eV, as in HSE06. The band gap in HSE06 is 4.41 eV, and without phonons nothing is absorbed between the two.", "The transition across r²SCAN's least direct gap, at Γ, is forbidden or nearly so: its Kane energy 2|p|²/m is under 0.01 eV. The first transition at that point whose mean Kane energy is 1 eV or more lies 2.36 eV higher.", "Some polarisation reaches 1 per μm at 4.51 eV, and at 4.71 eV all of them do, a spread of 0.20 eV. The first polarisation lies at 14° from a and the last along b, 90° apart.", "Up to 11 eV, the mean ε₂, smoothed by 0.1 eV, has peaks of 1.4 at 6.5 eV and 3.8 at 10.0 eV.", "The onsets share the error of HSE06's gap. In our tests on crystals other than halides to which it gave 4 to 6 eV, HSE06 missed 14 measured band gaps by 0.4 eV on average, nearly always too narrow, and 28 edges of absorption by as much, either way.", "The remaining notes are on the crystal's structure and ground state.", "The crystal lies 73 meV per atom above another structure of this formula, a measured one (COD 9013413) in space group I4/mmm."]}, "run_times": {"this_property": ["HSE06 single point with band energies (24 atoms, 20 k-points, bands at 7 k-points): 21 s on 16 vCPUs (AMD EPYC).", "r²SCAN single point with independent-particle optics (24 atoms, 48 k-points, 24-point k-mesh for the optics, 213 bands, k·p interpolation between the k-points): 87 s on 4 vCPUs (AMD EPYC).", "r²SCAN single point with independent-particle optics (24 atoms, 48 k-points, 1 k-point for the optics, 82 empty bands): 55 s on 4 vCPUs (AMD EPYC).", "Together these used 15 vCPU-minutes."]}}